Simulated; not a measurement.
{"formula": "SmRh3Si2", "space_group": "P6/mmm", "property": "relaxed structure and formation energy", "method": {"name": "r²SCAN", "program": "our DFT code", "known_error": "On compounds of trivalent lanthanides with 4f in the core in our tests, it missed measured volumes by 1.5% and five formation enthalpies by 0.1 eV per atom on average. Its competing phases and elements may have used one too. Put on one zero, their energies agreed within 0.13 meV per atom in nine of ten, but about one magnetic run in fifty ended in another state."}, "notes": ["A learned potential took the relaxation's first steps, and DFT finished it. No distortion of lower symmetry was looked for, except any that an order of spins or orbitals brings, so the crystal may be unstable against one.", "The hull is built from a list of measured and predicted phases of these elements, in the same method. Most of those were relaxed by a learned potential and then loosely by DFT, which in a few left the potential's cell as it was.", "The states at the Fermi level are averaged over about 0.1 eV.", "The formation energy is relative to rhombohedral Sm, fcc Rh and diamond Si.", "A real form can lie above another if it is made at high pressure or temperature. DFT can also misrank two forms, as r²SCAN puts rutile above anatase, and hcp Co above bcc.", "Sm is calculated as trivalent, with its 4f electrons held in the core, so their moment and levels are left out. Its PAW file is pslibrary's, regenerated with an added f projector that was set by agreement with VASP.", "Holding 4f in the core leaves false steps in formation energy from one lanthanide to the next. The energy above the hull mostly cancels these steps. A frozen 4f shell overstates the lanthanides' contraction. In our r²SCAN tests against measured cells, insulators' volumes were typically 2% too large with Pr or Nd and 1 to 2% too small with Dy to Tm, against 0.5% too large with Y, La or Lu."], "structure": {"cell": {"a": 5.536, "c": 3.639}, "sites": [["Sm", "1a", 0, 0, 0], ["Rh", "3g", 0.5, 0, 0.5], ["Si", "2c", "1/3", "2/3", 0]], "relaxed_in": "r²SCAN", "before_relaxation": {"source": "a calculated one from the Materials Project", "space_group": "P6/mmm", "cell": {"a": 5.534, "c": 3.65}, "sites": [["Sm", "1a", 0, 0, 0], ["Rh", "3g", 0.5, 0, 0.5], ["Si", "2c", "1/3", "2/3", 0]]}}, "values": {"formation_energy_eV_per_atom": -1.087, "energy_above_hull_meV_per_atom": 45, "band_gap_eV": 0.0, "states_at_fermi_level_per_eV_per_atom": 0.24, "unenhanced_sommerfeld_coefficient_mJ_per_K2_per_mol_of_atoms": 0.56, "density_g_per_cm3": 8.86, "volume_Å3_per_atom": 16.1, "magnetic_order_without_4f_moments": "none", "dimensions_of_bonding": 3, "is_polar": false, "nearest_neighbours_Å": {"Rh–Si": 2.42, "Sm–Si": 3.2}, "neighbours": {"Sm": "6 Si at 3.20 Å, 12 Rh at 3.31 Å and 2 Sm at 3.64 Å", "Rh": "4 Si at 2.42 Å, 4 Rh at 2.77 Å and 4 Sm at 3.31 Å", "Si": "6 Rh at 2.42 Å, 3 Sm at 3.20 Å and 3 Si at 3.20 Å"}, "lowest_mixture_of_other_formulas": [{"formula": "Sm6Rh30Si19", "space_group": "P3", "share_of_atoms": 0.509, "formation_energy_eV_per_atom": -1.065, "structure_is_from": "the Materials Project"}, {"formula": "SmRh2Si", "space_group": "Cmcm", "share_of_atoms": 0.259, "formation_energy_eV_per_atom": -1.09, "structure_is_by_analogy": true}, {"formula": "SmRh2Si2", "space_group": "I4/mmm", "share_of_atoms": 0.232, "formation_energy_eV_per_atom": -1.185, "structure_is_from": "the Materials Project"}], "energy_above_that_mixture_meV_per_atom": 13}, "notes_on_the_results": {"notes": ["The crystal lies 45 meV per atom above another structure of this formula, one built by analogy with a form of CeRh₃Si₂, in space group Imma. That structure has a formation energy of −1.132 eV per atom and 15.9 Å³ per atom, and is listed with 12 atoms in its primitive cell. On its own mesh of k-points, that structure's gap is zero in r²SCAN.", "The relaxed crystal is itself among the listed phases, one from the Materials Project, and the Materials Project or the COD lists a sample in its space group.", "No lower state came from starting with parallel spins."]}, "run_times": {"relaxation_and_ground_state": ["The learned potential PET-OMat, first guess at the structure, which DFT may not use (6 atoms): 15 s on 4 vCPUs (AMD EPYC).", "Our DFT code, r²SCAN single point, 5 runs (6 atoms): from 7 s (490 k-points, light settings) to 11 s (1,134 k-points) on 4 vCPUs (AMD EPYC), summing to 45 s.", "Our DFT code, r²SCAN relaxation (6 atoms, 490 k-points, 5 steps): 14 s on 4 vCPUs (AMD EPYC).", "Our DFT code, r²SCAN relaxation (6 atoms, 1,134 k-points, 3 steps): 7 s on 16 vCPUs (AMD EPYC).", "Our DFT code, r²SCAN single point with band energies (6 atoms, 539 k-points, bands at 190 k-points): 11 s on 4 vCPUs (AMD EPYC).", "Together these used 7.5 vCPU-minutes."]}}